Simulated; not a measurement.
{"formula": "K2TiMo3O12", "space_group": "R-3m", "property": "refractive index and optical absorption", "method": {"name": "r²SCAN by independent particles, moved to HSE06's gap, without excitons, local fields, phonons or spin–orbit coupling", "program": "dft", "known_error": "In our tests on 54 crystals with direct gaps over 1.2 eV, it missed the refractive index measured below the gap by 3% on average, while Abbe numbers were about a quarter too high, and absorption near the edge was often only half the measured."}, "notes": ["The onsets share the error of HSE06's gap. In our tests on 25 oxides of early transition metals to which it gave 2 to 4 eV, HSE06 missed the measured gap, mostly an edge of absorption, by 0.4 eV on average, and was usually too wide.", "Coordinates of k are in the reciprocal axes of the conventional cell.", "The remaining notes are on the crystal's structure and ground state.", "The gap in r²SCAN is typically 20 to 30% too narrow, by our tests."], "values": {"refractive_index_at_long_wavelengths": 2.38, "electronic_permittivity": 5.67, "refractive_index_at_589_nm": 2.57, "refractive_index_at_589_nm_by_polarisation": {"across c": 2.55, "along c": 2.61}, "birefringence_at_long_wavelengths": 0.062, "birefringence_at_589_nm": 0.06, "abbe_number": 9.3, "onset_of_direct_absorption_at_1_per_μm_eV": 3.36, "onset_above_band_gap_eV": 0.22, "onset_of_direct_absorption_at_10_per_μm_eV": 3.7, "direct_absorption_at_589_nm_per_μm": 0, "efficiency_of_an_ideal_solar_cell_0.5_μm_thick_by_direct_absorption_percent": 1.9}, "structure": {"cell": {"a": 7.263, "c": 17.538}, "sites": [["K", "6c", 0, 0, 0.3483], ["Ti", "3a", 0, 0, 0], ["Mo", "9d", 0.5, 0, 0.5], ["O", "18h", 0.1223, 0.8777, 0.1888], ["O", "18h", 0.125, 0.875, 0.9354]], "relaxed_in": "r²SCAN", "starting_structure": "a calculated one from the Alexandria database"}, "ground_state": {"method": "r²SCAN", "program": "dft", "energy_above_hull_meV_per_atom": 82, "magnetic_order": "none"}, "notes_on_the_results": {"notes": ["Every transition is moved up by 0.89 eV, which makes the least direct gap 3.18 eV, as in HSE06. The band gap in HSE06 is 3.15 eV, and without phonons nothing is absorbed between the two.", "The transition across r²SCAN's least direct gap, at a point near k = (0.35, 0.35, 0), is forbidden or nearly so: its Kane energy 2|p|²/m is under 0.01 eV. The first transition at that point whose mean Kane energy is 1 eV or more lies 0.83 eV higher.", "Some polarisation reaches 1 per μm at 3.35 eV, and at 3.59 eV all of them do, a spread of 0.24 eV. By axis, it is first reached at 3.35 eV across c and 3.59 eV along c.", "Up to 10 eV, the mean ε₂, smoothed by 0.1 eV, has peaks of 18 at 4.3 eV, 2.7 at 8.2 eV and 3.9 at 9.6 eV.", "Sunlight (AM1.5G) offers 1.2 mA/cm² above the band gap of 3.15 eV, of which a film 500 nm thick on a mirror, with no reflection at its front, absorbs 0.7. With only the radiative loss of a perfect absorber with that gap, a film's efficiency would be 1.9%."]}, "run_times": {"this_property": ["HSE06 single point with band energies (18 atoms, 50 k-points, bands at 5 k-points): 53 s on 16 vCPUs (Intel Xeon).", "r²SCAN single point with independent-particle optics (18 atoms, 4×4×4 k-mesh, 149 bands, k·p interpolation between the k-points): 55 s on 4 vCPUs (Intel Xeon).", "r²SCAN single point with independent-particle optics (18 atoms, 4×4×4 k-mesh, 1 k-point for the optics, 47 empty bands): 20 s on 4 vCPUs (Intel Xeon).", "Together these used 19 vCPU-minutes."]}}